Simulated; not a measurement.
{"formula": "Sc2InS", "space_group": "R-3m", "property": "plasma frequency and Fermi velocity", "method": {"name": "r²SCAN", "program": "The DFT code and BoltzTraP2 26.3.1", "known_error": "In our tests on 28 metals, its plasma frequencies missed the measured ones by 13% in the median and were mostly too high, most of all in the magnets Fe and FeSn, at 1.7 and 2.6 times the measured."}, "notes": ["BoltzTraP2 interpolated the bands from 256 irreducible k-points. The sums over the Fermi surface are at 300 K, without spin–orbit coupling. The plasma frequency is Drude's, unscreened. All electrons are taken to have one mean free path λ, which isn't calculated. Correlations that make electrons heavier are left out."], "structure": {"cell": {"a": 3.573, "c": 22.65}, "sites": [["Sc", "6c", 0, 0, 0.2326], ["In", "3a", 0, 0, 0], ["S", "3b", 0, 0, 0.5]], "relaxed_in": "r²SCAN", "starting_structure": "a calculated one from the Alexandria database"}, "values": {"plasma_frequency_eV": 3.69, "rms_fermi_velocity_1e5_m_per_s": 4.72, "resistivity_times_mean_free_path_1e-16_ohm_m2": 17.7, "lowest_plasma_frequency_eV": 3.02, "highest_plasma_frequency_eV": 3.99, "resistivity_times_mean_free_path_along_best_axis_1e-16_ohm_m2": 15.8, "resistivity_times_mean_free_path_along_worst_axis_1e-16_ohm_m2": 23.5}, "ground_state": {"method": "r²SCAN", "program": "dft", "energy_above_hull_meV_per_atom": 23, "magnetic_order": "none"}, "notes_on_the_results": {"notes": ["The plasma frequency is 3.99 eV in the ab plane and 3.02 along c, with a root mean square of 3.69. On their own k-mesh, these sums have 0.49 states per eV and atom at the Fermi level.", "The resistivity times λ is 15.8 × 10⁻¹⁶ Ω m² in the ab plane and 23.5 along c, with a harmonic mean of 17.7."]}, "run_times": {"this_property": ["r²SCAN single point with band energies, 3 runs (4 atoms, 578 k-points): from 9 s (bands at 104 k-points) to 12 s (bands at 320 k-points) on 4 vCPUs (AMD EPYC), summing to 32 s.", "BoltzTraP2, band interpolation and Boltzmann transport, 2 runs (4 atoms, 3 bands): 7 s (104 irreducible k-points) and 8 s (256 irreducible k-points) on 4 vCPUs (AMD EPYC).", "Together these used 3.1 vCPU-minutes."]}}